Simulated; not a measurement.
{"series": "Aluminides of one structure (CrB type) with 50% Al", "what_changes": "the metal", "about": "These values are gathered from the members' own records, and the series may have further members that aren't given here. A pair of members is compared in the methods that have both. The methods disagree on it if two put it in opposite orders, each by more than any stated margin, and it's otherwise too close to tell if one is within that margin. Signs are counted likewise. A percentage is null where the mean size is within the margin. Agreement between methods doesn't show that they're right.", "quantities": [{"quantity": "the mean ρλ at 295 K, in 1e-16 Ω m²", "methods_and_checks": ["Plane-wave PAW DFT in our DFT code, on perfect crystals, each at its functional's own 0 K lattice."], "members": [{"member": "Cu (fcc), as the reference", "r²SCAN": 6.57, "PBEsol": 6.52, "RPBE": 6.92, "r²SCAN with spin–orbit coupling": 6.58, "LAK": 6.59, "TASK": 6.57, "HSE06": 6.58, "r²SCAN in VASP": 6.57}, {"member": "HfAl (CrB type)", "note": "In HSE06 the program warned of a possible lower state, with a gap or unpaired spins, though true metals can get that warning too. A search of the primitive cell found none.", "r²SCAN": 12.6, "PBEsol": 12.5, "RPBE": 12.8, "r²SCAN with spin–orbit coupling": 12.7, "LAK": 12.5, "TASK": 12.6, "HSE06": 12.8}, {"member": "YAl (CrB type)"}, {"member": "ZrAl (CrB type)", "note": "In HSE06 the program warned of a possible lower state, with a gap or unpaired spins, though true metals can get that warning too. A search of the primitive cell found none.", "r²SCAN": 13.1, "PBEsol": 12.9, "RPBE": 13.2, "r²SCAN with spin–orbit coupling": 13.0, "LAK": 13.1, "TASK": 13.2, "HSE06": 13.3}]}, {"quantity": "the bulk's mean phonon-limited resistivity at 295 K, in µΩ cm", "methods_and_checks": [{"for": ["Cu (fcc), as the reference"], "about": "Plane-wave PAW DFT in our DFT code, on perfect crystals, each at its functional's own 0 K lattice. The linearised Boltzmann equation was solved with harmonic phonons and their couplings from density-functional perturbation theory. It leaves out thermal expansion, anharmonicity, defects, and scattering by other electrons or by spins. A mean resistivity is that of the mean conductivity. A mean free path is the Fermi surface's ρλ over the resistivity, unless it's weighted by the current. This method passed its lab check on elemental metals. At room temperature the main method differed from the measured phonon-limited resistivities of 7 nonmagnetic cubic metals by 8% on average (6 too low), and gave no value for one hexagonal one. In the one magnet, whose scattering by spins it leaves out, it was 55% too low. It differed from less certain values for Ru by 13% on average (all too low)."}, {"for": ["HfAl (CrB type)", "YAl (CrB type)", "ZrAl (CrB type)"], "about": "Plane-wave PAW DFT in our DFT code, on perfect crystals, each at its functional's own 0 K lattice. The linearised Boltzmann equation was solved with harmonic phonons and their couplings from density-functional perturbation theory. It leaves out thermal expansion, anharmonicity, defects, and scattering by other electrons or by spins. A mean resistivity is that of the mean conductivity. A mean free path is the Fermi surface's ρλ over the resistivity, unless it's weighted by the current. This method missed its lab check. At room temperature the main method differed from the measured phonon-limited resistivities of 10 compounds by a factor of 1.6 on average (7 too low). Studies of one compound can differ by 70%. It differed from 16 less certain values, most of which include defects' resistance, by a factor of 1.9 on average (15 too low)."}], "members": [{"member": "Cu (fcc), as the reference", "r²SCAN": 1.66, "PBEsol": 1.62, "RPBE": 1.87}, {"member": "HfAl (CrB type)", "r²SCAN": 24.8, "PBEsol": 28.0, "RPBE": 28.5, "r²SCAN with spin–orbit coupling": 25.2}, {"member": "YAl (CrB type)"}, {"member": "ZrAl (CrB type)", "r²SCAN": 29.4, "PBEsol": 33.8, "RPBE": 34.6, "r²SCAN with spin–orbit coupling": 29.4}]}, {"quantity": "the mean resistivity of a 10 nm square line with diffuse walls at 295 K, in µΩ cm", "methods_and_checks": ["Plane-wave PAW DFT in our DFT code, on perfect crystals, each at its functional's own 0 K lattice. Each film or square line is a flawless single crystal at 295 K, with the bulk's bands, and with walls that are assumed to scatter every electron diffusely. Grain boundaries, liners, surface states and confinement are left out, so the narrowest widths only show that model's limit. It's solved in the relaxation-time approximation, in which each state takes the transport time of the nearest patch of the Fermi surface in the bulk's full Boltzmann solution for scattering by phonons. A mean is over 192 evenly spread orientations, as for long grains in series. This model passed its lab check on elemental metals' films. With diffuse faces the main method differed from 16 measured rises in resistivity of thin single-crystal films, of 6 elemental metals and nearly all from one laboratory, by 39% on average (12 too low), where our limit for passing is 50%, and gave about half of the one magnet's. It differed from 12 less certain values by a factor of 1.5 on average. An earlier study of this model missed a stricter limit on more films. Lines are unchecked. No compound has a firm check."], "members": [{"member": "Cu (fcc), as the reference", "r²SCAN": 8.12, "PBEsol": 8.03, "RPBE": 8.68}, {"member": "HfAl (CrB type)", "r²SCAN": 48.1, "PBEsol": 52.8, "RPBE": 53.1, "r²SCAN with spin–orbit coupling": 49.4}, {"member": "YAl (CrB type)"}, {"member": "ZrAl (CrB type)", "r²SCAN": 53.7, "PBEsol": 60.3, "RPBE": 60.5, "r²SCAN with spin–orbit coupling": 53.8}]}]}